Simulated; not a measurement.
{"material": "amorphous SiO₂/largely crystalline HfO₂ with an oxide layer of 75% Mg and 25% Ga", "family": "dipole layers between amorphous silica and largely crystalline hafnia", "design": {"dopant": "Ga", "codopant": "Mg", "share": 75}, "added_cations_1e14_per_cm2": {"Ga": 1.81, "Mg": 5.44}, "method": "Learned potentials made this structure. NEP89 quenched the two films, and PET-MAD relaxed them, and then, with every mass set to 25 u, melted the middle of the stack at 5000 K, held it at 3200 K for 4.5 ps, cooled it to 1400 K in 9 ps and then to 100 K, and relaxed it. r²SCAN at 500 eV (PAW, Γ point, dipole correction) then relaxed it for up to 12 steps, towards 0.12 eV/Å. Atoms tagged 0 stayed where the potentials put them, and those tagged 2 moved as one body. The undoped stacks' and crystalline oxides' values were calculated beforehand in the DFT code, with the same PAW files. A threshold shift is the vacuum step of a blank, which is the same stack with a layer of HfO₂, less this stack's.", "check_against_measurements": "This method missed its check: for six elements, differences between mean shifts were 0.32 V off, where 0.25 was allowed and predicting no change gives 0.44. That supports a large change's direction, and not its size. The other quantities are unchecked. No measured shift was compared for Ga.", "limits": "There is no silicon channel, gate metal or fixed charge, and the layer was put at the interface by hand. The potentials have no explicit long-range electrostatics. PET-MAD's energies favour large dipoles more than r²SCAN's do, so it probably exaggerates differences between layers. The slab's free faces can set its gap. The melt's height is fixed by an assumed volume for each oxide, which the added thickness mostly repeats.", "note": "This is one small glass. Its step scatters from glass to glass by 0.6 to 1.2 V, depending on the layer, so only the mean of many is a prediction. A state's shares are as the DFT code divides it among the atoms, and another division would give other shares.", "zero_of_the_shifts": "The blank only adds HfO₂ to HfO₂, which should shift nothing, yet its vacuum step lies 0.26 ± 0.05 V from that of the stack with no layer, for an unknown cause. So the zero of these shifts is unsure by about that much, and those from the blank were mostly more negative than the measured ones. This layer's mean shift is negative from the blank and positive from the stack with no layer, so the calculation doesn't show which way it moves a threshold.", "threshold_shift_of_all_cells_V": {"mean": -0.257, "standard_error": 0.077, "cells": 128, "mean_from_the_stack_with_no_layer": 0.007}, "r2SCAN": {"vacuum_step_hafnia_less_silica_eV": -0.698, "slab_gap_eV": 4.468, "highest_filled_state_shares": {"Si": 0.0, "O": 0.95, "Hf": 0.04, "Mg": 0.0, "Ga": 0.0}, "lowest_empty_state_shares": {"Si": 0.07, "O": 0.56, "Hf": 0.25, "Mg": 0.07, "Ga": 0.05}, "threshold_shift_V": -0.811, "largest_force_left_eV_per_angstrom": 0.302, "dopants": {"Ga": {"effective_coordination_number": 4.8, "oxygen_bond_angstrom": 1.964, "share_of_its_oxygens_on_Si": 0.3, "share_of_its_oxygens_on_Hf": 0.7}, "Mg": {"effective_coordination_number": 4.06, "oxygen_bond_angstrom": 2.024, "share_of_its_oxygens_on_Si": 0.8, "share_of_its_oxygens_on_Hf": 0.45}}, "Si_O_Si_bridges": 40, "oxygens_on_one_Si": 16, "O_O_bonds": 0}, "structure_from_the_learned_potentials": {"cell_angstrom": [10.5, 10.5, 28.0], "elements": "Si O O O O O O Si O Si O O Si O Si Si O O O O O O O Si O Si Si Si O Si O O Si O Si O O O Si Si O O O O O O Si Si O O O O O O Si Si O O O O O Si Si O O O O Si O Si O Si O Hf Hf O Hf Hf Hf O O Hf Hf O O Hf Hf O Hf O O O O O O O Hf O Hf Hf O O O Hf O O O O O O Hf O O Hf O O O Hf O O O Hf O O O Hf O Hf O O O O O O O Hf Hf O Hf Hf O O O O Mg O O O O Ga Mg O Mg O Mg O Mg Mg O Ga O", "tags": "00010101010100010110011010101001110000010110100111100011001011001011111012222121222122121121212221111221221122111111122222211221112121211221211111111111111111111", "positions_angstrom": [[4.192, 7.309, 6.218], [10.113, 2.678, 6.894], [5.676, 0.878, 5.096], [4.998, 4.876, 11.648], [7.445, 2.252, 6.601], [3.711, 8.124, 12.623], [2.158, 2.069, 6.372], [3.959, 9.085, 11.333], [2.629, 6.923, 5.99], [1.309, 10.328, 10.755], [1.363, 6.406, 8.318], [2.531, 5.6, 10.622], [7.486, 5.762, 8.552], [6.693, 7.176, 8.439], [5.198, 10.013, 5.915], [8.461, 0.878, 12.656], [8.448, 8.192, 6.351], [7.386, 5.365, 10.108], [9.642, 7.73, 13.118], [10.499, 6.681, 5.951], [5.989, 3.708, 5.228], [3.638, 3.251, 10.142], [0.15, 10.31, 9.6], [3.377, 1.341, 7.168], [0.596, 7.367, 10.723], [1.363, 6.176, 6.69], [9.312, 3.056, 14.493], [5.959, 2.256, 5.978], [4.591, 0.013, 11.85], [1.162, 3.162, 7.054], [6.44, 9.789, 6.936], [7.572, 3.995, 12.214], [1.046, 5.974, 9.943], [8.686, 0.365, 11.128], [8.837, 1.728, 7.198], [5.156, 6.067, 5.858], [8.263, 9.516, 8.754], [6.666, 4.734, 7.598], [5.213, 7.354, 9.056], [6.719, 5.143, 11.6], [4.788, 8.552, 5.312], [4.293, 3.51, 15.329], [4.751, 5.788, 9.359], [4.737, 2.256, 7.078], [6.852, 1.258, 12.627], [1.644, 3.34, 8.609], [6.424, 5.077, 6.004], [5.737, 0.144, 12.974], [7.849, 2.998, 15.278], [1.605, 4.528, 15.492], [1.459, 6.97, 13.253], [8.926, 6.031, 7.869], [8.643, 1.626, 8.806], [3.774, 10.405, 6.584], [3.235, 4.751, 15.475], [0.513, 7.878, 12.261], [4.245, 7.67, 7.815], [7.83, 5.786, 5.503], [5.013, 8.314, 10.332], [1.404, 4.589, 6.367], [9.948, 6.809, 16.813], [9.057, 0.203, 9.572], [8.938, 6.659, 6.358], [8.978, 0.225, 6.586], [0.797, 9.538, 12.124], [2.813, 1.052, 8.665], [0.01, 4.86, 10.43], [2.406, 2.301, 9.638], [1.671, 1.464, 10.857], [3.925, 4.841, 10.368], [6.288, 9.138, 13.256], [8.029, 9.513, 7.144], [4.222, 8.424, 15.416], [9.621, 1.561, 22.478], [4.373, 9.394, 21.377], [0.874, 7.955, 22.901], [6.122, 1.559, 22.478], [0.839, 3.127, 17.032], [9.621, 6.81, 22.476], [4.445, 9.661, 19.282], [2.623, 8.277, 21.084], [7.871, 9.397, 21.38], [2.622, 6.807, 22.474], [4.383, 1.66, 19.015], [0.868, 5.514, 22.843], [0.872, 4.143, 21.375], [9.773, 5.661, 18.692], [7.867, 5.517, 22.85], [2.498, 0.71, 18.74], [0.806, 9.658, 19.225], [7.873, 2.709, 22.904], [7.744, 9.72, 19.267], [6.122, 3.029, 21.088], [1.137, 8.413, 15.368], [7.873, 7.958, 22.904], [4.371, 7.955, 22.902], [7.87, 4.147, 21.378], [7.858, 8.212, 15.276], [6.017, 9.183, 15.347], [6.121, 0.56, 18.752], [2.644, 7.264, 17.32], [2.622, 3.027, 21.083], [4.37, 2.706, 22.902], [4.284, 8.446, 17.671], [7.867, 0.268, 22.852], [9.61, 0.308, 20.893], [3.403, 4.944, 17.105], [4.325, 4.388, 19.307], [0.874, 2.705, 22.902], [2.617, 0.303, 20.892], [2.682, 5.84, 18.816], [6.179, 7.555, 17.234], [4.439, 6.95, 19.079], [4.455, 3.219, 17.644], [8.045, 1.642, 18.523], [8.124, 6.92, 18.706], [6.169, 4.618, 17.351], [0.872, 9.393, 21.376], [9.62, 8.282, 21.089], [6.117, 0.306, 20.892], [0.868, 0.264, 22.845], [4.372, 4.144, 21.375], [2.618, 5.553, 20.891], [6.049, 2.087, 17.071], [5.355, 0.543, 14.517], [6.122, 6.807, 22.477], [6.116, 5.556, 20.89], [6.25, 6.015, 18.782], [0.509, 1.555, 18.348], [0.851, 6.932, 19.018], [4.372, 0.264, 22.848], [9.566, 4.187, 17.252], [6.123, 8.28, 21.089], [2.666, 2.275, 17.309], [9.609, 5.557, 20.891], [7.732, 3.317, 17.439], [9.49, 0.192, 18.78], [9.621, 3.031, 21.089], [2.622, 1.558, 22.475], [0.952, 8.356, 17.479], [4.371, 5.513, 22.847], [10.351, 2.314, 15.508], [7.898, 4.431, 19.236], [1.06, 4.369, 18.939], [4.692, 6.44, 12.918], [5.721, 10.036, 17.094], [3.612, 6.005, 14.514], [9.322, 2.233, 13.012], [2.597, 9.794, 17.4], [8.258, 7.841, 17.08], [9.488, 4.133, 11.913], [9.532, 9.399, 17.146], [9.787, 9.096, 14.821], [2.671, 9.49, 10.445], [7.771, 7.904, 13.197], [8.747, 10.302, 13.772], [0.288, 5.981, 14.753], [5.923, 2.378, 15.02], [9.757, 4.519, 13.949], [2.707, 7.81, 14.431], [6.636, 6.505, 12.495]]}, "structure_after_r2SCAN": {"cell_angstrom": [10.5, 10.5, 28.0], "elements": "Si O O O O O O Si O Si O O Si O Si Si O O O O O O O Si O Si Si Si O Si O O Si O Si O O O Si Si O O O O O O Si Si O O O O O O Si Si O O O O O Si Si O O O O Si O Si O Si O Hf Hf O Hf Hf Hf O O Hf Hf O O Hf Hf O Hf O O O O O O O Hf O Hf Hf O O O Hf O O O O O O Hf O O Hf O O O Hf O O O Hf O O O Hf O Hf O O O O O O O Hf Hf O Hf Hf O O O O Mg O O O O Ga Mg O Mg O Mg O Mg Mg O Ga O", "tags": "00010101010100010110011010101001110000010110100111100011001011001011111012222121222122121121212221111221221122111111122222211221112121211221211111111111111111111", "positions_angstrom": [[4.192, 7.309, 6.218], [10.113, 2.678, 6.894], [5.676, 0.878, 5.096], [4.863, 5.118, 11.681], [7.445, 2.252, 6.601], [3.677, 8.638, 12.399], [2.158, 2.069, 6.372], [3.962, 9.387, 11.012], [2.629, 6.923, 5.99], [1.345, 10.41, 10.512], [1.363, 6.406, 8.318], [2.431, 5.644, 10.609], [7.486, 5.762, 8.552], [6.693, 7.176, 8.439], [5.198, 10.013, 5.915], [8.519, 1.186, 12.278], [8.448, 8.192, 6.351], [7.406, 5.251, 10.13], [9.642, 8.15, 12.898], [10.499, 6.681, 5.951], [5.989, 3.708, 5.228], [3.647, 3.322, 10.152], [0.241, 10.38, 9.303], [3.377, 1.341, 7.168], [0.553, 7.466, 10.626], [1.363, 6.176, 6.69], [9.57, 3.335, 14.03], [5.959, 2.256, 5.978], [4.607, 0.384, 11.187], [1.162, 3.162, 7.054], [6.44, 9.789, 6.936], [7.204, 4.164, 12.459], [0.977, 6.059, 9.895], [9.043, 0.224, 11.083], [8.837, 1.728, 7.198], [5.156, 6.067, 5.858], [8.263, 9.516, 8.754], [6.666, 4.734, 7.598], [5.213, 7.354, 9.056], [6.548, 5.293, 11.581], [4.788, 8.552, 5.312], [4.554, 4.06, 14.727], [4.728, 5.809, 9.364], [4.737, 2.256, 7.078], [7.055, 1.551, 11.601], [1.644, 3.34, 8.609], [6.424, 5.077, 6.004], [5.867, 0.619, 12.174], [8.143, 3.283, 14.824], [1.828, 4.889, 14.945], [1.492, 7.27, 13.147], [8.926, 6.031, 7.869], [8.643, 1.626, 8.806], [3.774, 10.405, 6.584], [3.431, 5.217, 14.96], [0.552, 8.098, 12.122], [4.245, 7.67, 7.815], [7.83, 5.786, 5.503], [5.031, 8.378, 10.264], [1.404, 4.589, 6.367], [10.173, 7.279, 16.193], [9.148, 0.191, 9.482], [8.938, 6.659, 6.358], [8.978, 0.225, 6.586], [0.918, 9.705, 11.912], [2.813, 1.052, 8.665], [-0.129, 4.97, 10.202], [2.445, 2.342, 9.62], [1.673, 1.516, 10.788], [3.835, 4.924, 10.387], [6.394, 9.612, 12.55], [8.029, 9.513, 7.144], [4.599, 9.074, 14.873], [9.911, 2.031, 21.886], [4.663, 9.865, 20.785], [1.164, 8.426, 22.31], [6.412, 2.03, 21.887], [1.119, 3.537, 16.515], [9.911, 7.281, 21.885], [4.756, 10.141, 18.688], [2.913, 8.748, 20.493], [8.161, 9.868, 20.789], [2.913, 7.278, 21.882], [4.656, 2.144, 18.461], [1.159, 5.985, 22.252], [1.162, 4.614, 20.784], [10.024, 6.117, 18.079], [8.157, 5.987, 22.259], [2.805, 1.172, 18.169], [1.071, 10.113, 18.635], [8.163, 3.18, 22.312], [8.027, 10.172, 18.692], [6.412, 3.5, 20.497], [1.347, 9.235, 14.871], [8.163, 8.429, 22.313], [4.662, 8.426, 22.311], [8.161, 4.617, 20.787], [7.872, 8.727, 14.808], [6.31, 10.064, 14.669], [6.406, 1.052, 18.2], [2.901, 7.754, 16.623], [2.912, 3.498, 20.492], [4.66, 3.177, 22.311], [4.621, 8.909, 17.068], [8.157, 0.738, 22.261], [9.9, 0.778, 20.302], [3.587, 5.353, 16.583], [4.691, 4.872, 18.707], [1.165, 3.176, 22.31], [2.908, 0.774, 20.3], [2.926, 6.346, 18.22], [6.442, 7.924, 16.853], [4.632, 7.421, 18.501], [4.736, 3.659, 17.05], [8.337, 2.102, 17.984], [8.405, 7.34, 18.181], [6.448, 5.067, 16.714], [1.163, 9.864, 20.784], [9.911, 8.752, 20.497], [6.407, 0.777, 20.301], [1.159, 0.735, 22.254], [4.662, 4.615, 20.784], [2.909, 6.023, 20.3], [6.319, 2.527, 16.542], [5.619, 1.281, 13.658], [6.412, 7.278, 21.886], [6.406, 6.026, 20.299], [6.461, 6.405, 18.219], [0.797, 2.003, 17.813], [1.119, 7.391, 18.387], [4.663, 0.735, 22.257], [9.838, 4.638, 16.616], [6.413, 8.751, 20.498], [2.952, 2.7, 16.72], [9.9, 6.027, 20.3], [7.983, 3.747, 16.871], [9.756, 0.659, 18.213], [9.912, 3.502, 20.497], [2.912, 2.028, 21.884], [1.216, 8.878, 16.904], [4.662, 5.984, 22.256], [10.672, 2.63, 14.967], [8.176, 4.868, 18.646], [1.313, 4.815, 18.365], [4.762, 7.032, 12.623], [6.116, 10.462, 16.562], [3.786, 6.592, 14.193], [9.405, 2.553, 12.5], [2.91, 10.26, 16.86], [8.37, 8.326, 16.595], [9.214, 4.41, 11.593], [9.729, 9.849, 16.584], [9.844, 9.627, 14.443], [2.653, 9.53, 10.098], [7.774, 8.22, 12.83], [8.482, 10.944, 13.689], [0.337, 6.215, 14.464], [6.256, 3.244, 14.05], [9.862, 4.823, 13.459], [2.847, 8.355, 14.176], [6.657, 6.786, 12.19]]}, "run_times": ["melt and quench of 2 cells with the learned potential PET-MAD, 64 runs (161 atoms): 2,047 to 5,762 s each on 4 vCPUs (AMD EPYC, Intel Xeon).", "r²SCAN relaxation, 128 runs (161 atoms): 95 to 1,109 s each on 16 vCPUs (AMD EPYC, Intel Xeon).", "HSE06 single point, 4 runs (161 atoms): 437 to 727 s each on 16 vCPUs (AMD EPYC, Intel Xeon)."]}